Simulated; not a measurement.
{"material": "amorphous SiO₂/largely crystalline HfO₂ with an oxide layer of Nd, at 3.6×10¹⁴ cations/cm²", "family": "thinner and thicker dipole layers between amorphous silica and largely crystalline hafnia", "design": {"dopant": "Nd", "codopant": null, "share": 50, "cations": 4}, "added_cations_1e14_per_cm2": {"Nd": 3.63}, "method": "Learned potentials made this structure. NEP89 quenched the two films, and PET-MAD relaxed them, and then, with every mass set to 25 u, melted the middle of the stack at 5000 K, held it at 3200 K for 4.5 ps, cooled it to 1400 K in 9 ps and then to 100 K, and relaxed it. r²SCAN in our DFT code at 500 eV (PAW, Γ point, dipole correction) then relaxed it for up to 12 steps, towards 0.12 eV/Å. Atoms tagged 0 stayed where the potentials put them, and those tagged 2 moved as one body. The undoped stacks' and crystalline oxides' values were calculated beforehand in our DFT code, with the same PAW files. A threshold shift is the vacuum step of a blank, which is the same stack with a layer of HfO₂, less this stack's. The learned potential is poor for open 4f shells, so it melted La in place of Nd, and only the DFT relaxation tells the two apart. There Nd is trivalent, with its 4f electrons held in the core, so their levels are left out of the gap. The blank's layer has as many cations as this one. What HSE06 adds to the blank is taken from a blank with eight. No cell was tested for whether bonds still join the silica to the hafnia.", "check_against_measurements": "At this dose the method failed its check. With La, Al and Y, mean shifts from the blank were 0.165 V off, where predicting no shift gives 0.166, though the three came out in the measured order. From the stack with no layer, which wasn't the check's zero, they were 0.05 V off. The measured values were interpolated or scaled from other doses, and the other elements and quantities are unchecked at this one. No measured shift was compared for Nd.", "limits": "There is no silicon channel, gate metal or fixed charge, and the layer was put at the interface by hand. The potentials have no explicit long-range electrostatics. PET-MAD's energies favour large dipoles more than r²SCAN's do, so it probably exaggerates differences between layers. The slab's free faces can set its gap. The melt's height is fixed by an assumed volume for each oxide, which the added thickness mostly repeats.", "note": "This is one small glass. Its step scatters from glass to glass by 0.6 to 1.2 V, depending on the layer, so only the mean of many is a prediction. A state's shares are as our DFT code divides it among the atoms, and another division would give other shares.", "caution": "Some of these results are doubtful; see the notes after them.", "zero_of_the_shifts": "The blank only adds HfO₂ to HfO₂, which should shift nothing, yet its vacuum step lies 0.21 ± 0.05 V from that of the stack with no layer, for an unknown cause. So the zero of these shifts is unsure by about that much, and those from the blank were mostly more negative than the measured ones.", "threshold_shift_of_all_cells_V": {"mean": -0.3, "standard_error": 0.073, "cells": 127, "mean_from_the_stack_with_no_layer": -0.086}, "r2SCAN": {"vacuum_step_hafnia_less_silica_eV": -1.367, "slab_gap_eV": 4.219, "highest_filled_state_shares": {"Si": 0.0, "O": 0.93, "Hf": 0.04, "Nd": 0.03}, "lowest_empty_state_shares": {"Si": 0.0, "O": 0.39, "Hf": 0.61, "Nd": 0.0}, "threshold_shift_V": 0.765, "largest_force_left_eV_per_angstrom": 0.107, "dopants": {"Nd": {"effective_coordination_number": 5.43, "oxygen_bond_angstrom": 2.415, "share_of_its_oxygens_on_Si": 0.47, "share_of_its_oxygens_on_Hf": 0.65}}, "Si_O_Si_bridges": 44, "oxygens_on_one_Si": 8, "O_O_bonds": 0}, "structure_from_the_learned_potentials": {"cell_angstrom": [10.5, 10.5, 28.0], "elements": "Si Si O O O O O Si O O Si O O O Si O O O Si O O Si Si O O O O Si O O O O Si O Si O Si O Si O O O O O Si O Si Si Si O O Si Si O O O O O O Si O O O O O Si O Si Si O Si O O O O Hf O Hf Hf Hf O O O O O O Hf Hf Hf O O O Hf Hf Hf O O O O O Hf O O O O Hf Hf O O Hf O Hf O O O Hf Hf O O O Hf Hf O O Hf O Hf Hf O Hf O Hf O O O O O O O O O O O O Nd O Nd O O O O Nd Nd O", "tags": "0001110101000000110010010001101100011110110111111000000001011011000101102221221221121121121221121121222211112222121212121211112221221111111122221111111111", "positions_angstrom": [[7.484, 8.54, 6.402], [7.099, 0.85, 6.391], [1.597, 6.34, 6.06], [3.762, 9.033, 15.447], [6.514, 6.052, 12.496], [8.07, 10.168, 12.051], [4.735, 9.194, 9.069], [2.324, 8.99, 12.063], [6.748, 2.186, 5.525], [8.407, 2.048, 10.854], [2.865, 2.581, 6.527], [6.34, 3.605, 7.635], [8.898, 7.745, 6.449], [1.711, 3.65, 6.091], [1.023, 4.974, 6.702], [5.766, 0.5, 7.291], [4.188, 6.131, 10.924], [1.47, 6.166, 14.807], [5.43, 6.338, 6.166], [4.28, 2.982, 5.887], [4.988, 4.073, 12.231], [6.027, 9.98, 8.541], [9.657, 0.68, 8.221], [9.971, 4.442, 10.119], [5.428, 6.012, 7.781], [2.886, 7.628, 8.017], [1.308, 4.886, 8.304], [4.476, 2.508, 12.051], [2.734, 4.021, 10.317], [9.919, 5.189, 6.51], [6.693, 0.223, 9.816], [2.212, 5.415, 12.571], [6.574, 5.019, 8.418], [10.076, 2.051, 9.016], [5.82, 3.424, 6.094], [0.315, 2.388, 11.716], [1.71, 1.507, 11.766], [4.554, 2.225, 10.433], [2.708, 5.461, 11.035], [6.456, 7.503, 5.736], [1.692, 10.486, 12.328], [10.07, 5.971, 13.17], [7.07, 8.876, 7.951], [5.386, 1.706, 13.045], [5.585, 5.382, 11.377], [6.372, 4.921, 10.018], [1.109, 6.445, 13.244], [4.47, 8.182, 14.266], [8.108, 0.388, 10.621], [3.097, 2.569, 8.127], [2.08, 8.963, 5.931], [1.762, 10.338, 6.761], [2.645, 7.499, 6.412], [8.332, 1.097, 7.411], [2.472, 10.2, 8.205], [7.482, 9.965, 5.591], [10.321, 6.966, 8.461], [2.58, 8.823, 10.463], [4.007, 6.961, 5.723], [0.401, 5.649, 9.386], [6.016, 8.574, 14.044], [2.395, 1.121, 6.007], [9.236, 10.283, 9.531], [2.105, 1.445, 10.196], [0.201, 0.15, 7.091], [9.241, 6.435, 7.339], [7.943, 5.784, 8.031], [9.817, 2.791, 10.423], [3.154, 8.936, 8.939], [1.204, 7.965, 12.668], [3.142, 2.578, 9.698], [5.884, 4.93, 5.438], [5.538, 4.3, 20.545], [5.54, 7.801, 20.539], [8.065, 0.807, 20.739], [0.257, 7.73, 18.359], [8.062, 7.805, 20.736], [4.281, 0.8, 22.122], [5.286, 0.881, 18.336], [9.531, 4.303, 22.134], [2.811, 7.797, 20.729], [6.623, 0.702, 16.773], [4.1, 2.698, 18.581], [0.29, 0.813, 20.541], [2.905, 2.332, 12.506], [1.463, 6.061, 18.981], [4.282, 4.298, 22.128], [7.748, 2.534, 16.956], [2.772, 9.67, 17.022], [5.571, 2.552, 22.502], [9.243, 4.039, 17.098], [0.287, 4.301, 20.551], [9.531, 7.804, 22.123], [8.023, 6.091, 17.208], [0.246, 4.504, 18.486], [3.132, 2.546, 22.557], [1.53, 9.529, 18.886], [9.114, 1.13, 17.367], [0.323, 9.555, 22.485], [4.281, 6.599, 14.805], [1.699, 9.551, 21.018], [0.289, 7.799, 20.541], [2.815, 0.804, 20.732], [3.132, 9.548, 22.543], [9.348, 7.658, 16.819], [0.207, 0.63, 18.447], [5.15, 4.383, 18.33], [3.673, 8.616, 12.88], [8.381, 6.058, 22.556], [9.534, 0.804, 22.126], [5.542, 0.811, 20.543], [1.695, 2.551, 21.031], [1.858, 7.769, 17.0], [5.571, 9.552, 22.49], [3.878, 0.984, 16.814], [6.947, 6.053, 21.028], [2.557, 2.562, 16.861], [8.063, 4.304, 20.748], [3.949, 4.181, 16.398], [3.133, 6.053, 22.554], [5.486, 7.844, 18.482], [6.95, 9.555, 21.026], [1.181, 2.569, 18.693], [7.872, 5.833, 15.161], [8.105, 9.493, 17.114], [6.681, 2.523, 18.792], [4.28, 7.798, 22.118], [1.695, 6.048, 21.03], [8.384, 9.554, 22.554], [2.859, 6.05, 16.304], [0.322, 6.055, 22.502], [6.947, 2.554, 21.033], [6.734, 9.601, 18.886], [8.409, 9.55, 15.153], [6.799, 7.817, 16.983], [4.246, 9.466, 18.381], [4.232, 6.285, 17.94], [6.663, 6.046, 18.902], [9.548, 9.434, 18.563], [1.442, 4.603, 16.88], [8.383, 2.553, 22.562], [5.571, 6.052, 22.494], [0.323, 2.55, 22.505], [2.812, 4.3, 20.745], [5.967, 4.591, 14.573], [6.577, 4.376, 16.925], [8.189, 7.585, 13.703], [1.388, 0.634, 16.855], [1.573, 2.7, 15.164], [9.45, 6.059, 18.696], [1.466, 6.301, 10.393], [10.462, 4.086, 14.871], [6.936, 0.439, 14.036], [7.619, 2.712, 14.982]]}, "structure_after_r2SCAN": {"cell_angstrom": [10.5, 10.5, 28.0], "elements": "Si Si O O O O O Si O O Si O O O Si O O O Si O O Si Si O O O O Si O O O O Si O Si O Si O Si O O O O O Si O Si Si Si O O Si Si O O O O O O Si O O O O O Si O Si Si O Si O O O O Hf O Hf Hf Hf O O O O O O Hf Hf Hf O O O Hf Hf Hf O O O O O Hf O O O O Hf Hf O O Hf O Hf O O O Hf Hf O O O Hf Hf O O Hf O Hf Hf O Hf O Hf O O O O O O O O O O O O Nd O Nd O O O O Nd Nd O", "tags": "0001110101000000110010010001101100011110110111111000000001011011000101102221221221121121121221121121222211112222121212121211112221221111111122221111111111", "positions_angstrom": [[7.484, 8.54, 6.402], [7.099, 0.85, 6.391], [1.597, 6.34, 6.06], [3.958, 9.159, 15.35], [6.551, 6.188, 12.393], [8.121, 10.138, 12.009], [4.735, 9.194, 9.069], [2.317, 9.108, 12.022], [6.748, 2.186, 5.525], [8.423, 2.036, 10.86], [2.865, 2.581, 6.527], [6.34, 3.605, 7.635], [8.898, 7.745, 6.449], [1.711, 3.65, 6.091], [1.023, 4.974, 6.702], [5.766, 0.5, 7.291], [4.224, 6.207, 10.845], [1.456, 6.363, 14.698], [5.43, 6.338, 6.166], [4.28, 2.982, 5.887], [5.031, 4.169, 12.233], [6.027, 9.98, 8.541], [9.657, 0.68, 8.221], [9.964, 4.457, 10.106], [5.428, 6.012, 7.781], [2.886, 7.628, 8.017], [1.308, 4.886, 8.304], [4.506, 2.598, 12.044], [2.765, 4.101, 10.284], [9.919, 5.189, 6.51], [6.703, 0.228, 9.807], [2.271, 5.56, 12.526], [6.574, 5.019, 8.418], [10.076, 2.051, 9.016], [5.82, 3.424, 6.094], [0.316, 2.458, 11.716], [1.733, 1.613, 11.777], [4.583, 2.314, 10.425], [2.741, 5.546, 10.982], [6.456, 7.503, 5.736], [1.71, 10.596, 12.336], [10.1, 6.051, 13.013], [7.07, 8.876, 7.951], [5.398, 1.75, 13.005], [5.603, 5.458, 11.331], [6.391, 4.916, 10.011], [1.115, 6.579, 13.127], [4.592, 8.351, 14.106], [8.125, 0.385, 10.592], [3.097, 2.569, 8.127], [2.08, 8.963, 5.931], [1.762, 10.338, 6.761], [2.645, 7.499, 6.412], [8.332, 1.097, 7.411], [2.472, 10.2, 8.205], [7.482, 9.965, 5.591], [10.321, 6.966, 8.461], [2.548, 8.88, 10.437], [4.007, 6.961, 5.723], [0.404, 5.658, 9.381], [6.106, 8.793, 13.801], [2.395, 1.121, 6.007], [9.246, 10.271, 9.518], [2.118, 1.525, 10.208], [0.201, 0.15, 7.091], [9.241, 6.435, 7.339], [7.943, 5.784, 8.031], [9.821, 2.808, 10.415], [3.154, 8.936, 8.939], [1.169, 8.107, 12.596], [3.162, 2.641, 9.696], [5.884, 4.93, 5.438], [5.649, 4.537, 20.3], [5.651, 8.038, 20.294], [8.176, 1.044, 20.495], [0.363, 7.959, 18.126], [8.174, 8.042, 20.492], [4.392, 1.037, 21.878], [5.389, 1.112, 18.086], [9.642, 4.54, 21.89], [2.922, 8.034, 20.485], [6.731, 0.932, 16.492], [4.226, 2.918, 18.344], [0.402, 1.05, 20.296], [2.931, 2.453, 12.479], [1.582, 6.286, 18.736], [4.394, 4.535, 21.883], [7.864, 2.754, 16.715], [2.878, 9.894, 16.819], [5.682, 2.789, 22.258], [9.366, 4.242, 16.864], [0.398, 4.537, 20.307], [9.642, 8.04, 21.878], [8.117, 6.337, 16.993], [0.37, 4.726, 18.255], [3.243, 2.783, 22.312], [1.644, 9.775, 18.65], [9.226, 1.348, 17.108], [0.434, 9.792, 22.241], [4.405, 6.761, 14.609], [1.811, 9.788, 20.773], [0.4, 8.036, 20.296], [2.926, 1.04, 20.487], [3.244, 9.785, 22.299], [9.451, 7.883, 16.626], [0.32, 0.867, 18.196], [5.256, 4.602, 18.1], [3.679, 8.731, 12.792], [8.493, 6.295, 22.311], [9.646, 1.041, 21.881], [5.653, 1.047, 20.298], [1.806, 2.787, 20.786], [1.964, 7.994, 16.79], [5.682, 9.788, 22.245], [3.983, 1.202, 16.577], [7.058, 6.29, 20.783], [2.636, 2.78, 16.566], [8.174, 4.541, 20.504], [4.088, 4.402, 16.139], [3.244, 6.29, 22.309], [5.57, 8.079, 18.243], [7.061, 9.792, 20.782], [1.287, 2.788, 18.458], [7.95, 6.094, 14.96], [8.214, 9.713, 16.9], [6.809, 2.738, 18.55], [4.391, 8.035, 21.873], [1.806, 6.285, 20.786], [8.495, 9.791, 22.31], [2.96, 6.266, 16.102], [0.433, 6.292, 22.257], [7.058, 2.791, 20.788], [6.844, 9.84, 18.637], [8.49, 9.676, 14.94], [6.888, 8.046, 16.759], [4.349, 9.713, 18.186], [4.334, 6.502, 17.722], [6.763, 6.287, 18.668], [9.665, 9.673, 18.332], [1.589, 4.786, 16.671], [8.494, 2.79, 22.317], [5.682, 6.289, 22.25], [0.434, 2.787, 22.26], [2.923, 4.536, 20.5], [6.06, 4.829, 14.435], [6.704, 4.59, 16.713], [8.214, 7.818, 13.453], [1.49, 0.848, 16.603], [1.616, 2.91, 14.925], [9.566, 6.265, 18.459], [1.472, 6.353, 10.353], [10.476, 4.34, 14.734], [7.104, 0.673, 13.903], [7.763, 2.936, 14.735]]}, "notes_on_the_results": {"known_limit": "Where our DFT code holds a lanthanide's 4f shell in the core, it uses pslibrary's PAW files with an added f projector. That projector was set by agreement with VASP, so a repeat in VASP isn't wholly independent. "}, "run_times": ["melt and quench of 2 cells with the learned potential PET-MAD, 64 runs (154 atoms): 2,499 to 5,071 s each on 4 vCPUs (AMD EPYC, Intel Xeon).", "r²SCAN relaxation in our DFT code, 127 runs (154 atoms): 107 to 627 s each on 16 vCPUs (AMD EPYC, Intel Xeon).", "HSE06 single point in our DFT code, 4 runs (154 atoms): 523 to 857 s each on 16 vCPUs (AMD EPYC, Intel Xeon)."]}